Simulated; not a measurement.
{"formula": "Sc3ZrSn2C2", "space_group": "P3m1", "property": "surface energy and work function", "of": {"face": "(1 0 -1 1)", "terminations": ["Sn, with Sc at 0.47 Å and C at 1.20 Å beneath it as cut", "Sc, with C at 1.20 Å beneath it as cut"]}, "method": {"name": "r²SCAN on a slab", "program": "dft", "known_error": "In our r²SCAN tests, work functions were 0.2 eV too low on average and up to 0.7 (37 faces of 16 crystals), and five elements' mean surface energies within 21% of measurement; compounds' are untested."}, "notes": ["The surface stress is rough: in our test on one face of a metal, it went from 0.8 to 1.9 N/m with the mesh and the thickness.", "The cut isn't flat, but goes round some atoms.", "The slab's two sides differ, so its energy and stress are their means, and any pair of numbers is in the order of the terminations.", "The slab is bare and stoichiometric. A learned potential (PET-OMat) chose its cut and starting positions, from which r²SCAN relaxed it, with its middle held. A reconstruction may have been missed, and no other thickness was tried.", "The values leave out spin–orbit coupling.", "The remaining notes are on the crystal's structure and ground state.", "r²SCAN puts grey tin, the reference for Sn, about 0.1 eV per atom too far below white tin, the metal (against the real difference in Mehl et al., arXiv:2010.07168). So a metal's formation energy can be about 0.1 eV too high for each Sn atom, as our fit to measured intermetallics also finds, with a wide scatter. That changes its energy above the hull only where elemental Sn is a competing phase."], "structure": {"cell": {"a": 3.378, "c": 14.716}, "sites": [["Sc", "1a", 0, 0, 0], ["Sc", "1a", 0, 0, 0.3344], ["Sc", "1b", "1/3", "2/3", 0.4987], ["Zr", "1b", "1/3", "2/3", 0.8328], ["Sn", "1a", 0, 0, 0.6675], ["Sn", "1b", "1/3", "2/3", 0.1666], ["C", "1c", "2/3", "1/3", 0.4174], ["C", "1c", "2/3", "1/3", 0.9148]], "relaxed_in": "r²SCAN", "starting_structure": "a calculated one from the Open Quantum Materials Database", "slab": {"atoms": 32, "thickness_A": 11.5, "surface_cell": {"a": 3.38, "b": 15.1, "gamma": 83.6}}}, "values": {"mean_surface_energy_J_per_m2": 1.47, "work_function_eV": [3.62, 2.79], "mean_tensile_surface_stress_averaged_over_directions_N_per_m": 1.3, "outer_atoms_move_out_from_slab_middle_A": [{"Sn": -0.05}, {"Sc": -0.27}]}, "ground_state": {"method": "r²SCAN", "program": "dft", "energy_above_hull_meV_per_atom": 3, "magnetic_order": "none"}, "notes_on_the_results": {"notes": ["The cut breaks 15.8 Sc–Sc (3.11 to 3.38 Å), 7.9 Sc–Sn (3.13 to 3.16 Å), 7.9 Sn–Sn (3.38 Å), 5.9 Sc–C (2.29 to 2.32 Å), 3.9 Sc–Zr (3.14 Å), 3.9 Zr–Zr (3.38 Å), 2.0 Zr–C (2.29 Å) and 2.0 Zr–Sn (3.12 Å) bonds per nm², for the two new faces together."]}, "run_times": {"this_property": ["The learned potential PET-OMat, first guess at the structure, which DFT may not use (8 atoms): 9 s on 4 vCPUs (AMD EPYC).", "The learned potential PET-OMat, screening and relaxations of candidate slabs, 3 runs (at most 112 atoms): from 51 s (1 face) to 3.2 min (14 faces) on 16 vCPUs (AMD EPYC), summing to 5.1 min.", "r²SCAN relaxation in a fixed cell, 2 runs (8 atoms, 121 k-points, cell with vacuum): 21 s (5 steps) and 22 s (4 steps) on 4 vCPUs (Intel Xeon).", "r²SCAN relaxation in a fixed cell, 2 runs (32 atoms, 33 k-points, cell with vacuum, 5 steps): 45 s to 3.1 min each on 16 vCPUs.", "r²SCAN single point, 3 runs (8 atoms): from 18 s (256 k-points, cell with vacuum) to 28 s (1,280 k-points) on 4 vCPUs (Intel Xeon), summing to 66 s.", "r²SCAN single point, 4 runs: from 35 s (8 atoms, 1,472 k-points) to 2.2 min (32 atoms, 64 k-points, cell with vacuum) on 16 vCPUs, summing to 4.6 min.", "Together these used 3.7 vCPU-hours.", "These runs were for 4 cuts of its faces together."]}}